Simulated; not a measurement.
{"formula": "BaCa4Zn5", "space_group": "P4/mmm", "property": "relaxed structure and formation energy", "method": {"name": "r²SCAN", "program": "dft", "known_error": "On alloys and other crystals with few anions or none in our tests, it missed measured formation enthalpies by 0.05 eV per atom and volumes by 1.5% on average. Its competing phases and elements may have used any of our builds. Put on one zero, their energies agreed within 0.13 meV per atom in nine of ten, but about one magnetic run in fifty ended in another state."}, "notes": ["A learned potential took the relaxation's first steps, and DFT finished it. No distortion of lower symmetry was looked for, except any that an order of spins or orbitals brings, so the crystal may be unstable against one.", "The hull is built from a list of measured and predicted phases of these elements, in the same method. Most of those were relaxed by a learned potential and then loosely by DFT, which in a few left the potential's cell as it was.", "The states at the Fermi level are averaged over about 0.1 eV.", "A label such as Ca1 counts that element's sites, in the structure's order.", "The formation energy is relative to bcc Ba, fcc Ca and hcp Zn.", "Our list of phases has no other structure of this formula, so none was compared."], "values": {"formation_energy_eV_per_atom": -0.203, "energy_above_hull_meV_per_atom": 43, "cohesive_energy_eV_per_atom": 1.98, "band_gap_eV": 0.0, "states_at_fermi_level_per_eV_per_atom": 0.62, "unenhanced_sommerfeld_coefficient_mJ_per_K2_per_mol_of_atoms": 1.45, "density_g_per_cm3": 3.98, "volume_Å3_per_atom": 26.03, "magnetic_order": "none", "dimensions_of_bonding": 3, "is_polar": false, "nearest_neighbours_Å": {"Ca–Zn": 3.12, "Ba–Zn": 3.49}, "neighbours": {"Ba": "8 Zn at 3.49 Å and 4 Ba at 3.73 Å", "Ca1": "8 Zn (4 at 3.12 and 4 at 3.18 Å) and 1 Ca at 3.60 Å", "Ca2": "8 Zn (4 at 3.19 and 4 at 3.21 Å) and 6 Ca (2 at 3.60 and 4 at 3.73 Å)", "Zn1": "8 Ca at 3.19 Å", "Zn2": "4 Ca at 3.12 Å, 1 Zn at 3.44 Å and 4 Ba at 3.49 Å", "Zn3": "8 Ca (4 at 3.18 and 4 at 3.21 Å)"}, "shortest_distances_of_other_pairs_Å": {"Ba–Ca": 3.96}, "lowest_mixture_of_other_formulas": [{"formula": "CaZn", "space_group": "Pnma", "share_of_atoms": 0.6, "formation_energy_eV_per_atom": -0.252, "structure_is_by_analogy": true}, {"formula": "CaZn2", "space_group": "Imma", "share_of_atoms": 0.3, "formation_energy_eV_per_atom": -0.318, "structure_is_from": "the Materials Project"}, {"formula": "Ba", "share_of_atoms": 0.1}], "energy_above_that_mixture_meV_per_atom": 43}, "structure": {"cell": {"a": 3.729, "c": 18.72}, "sites": [["Ba", "1a", 0, 0, 0], ["Ca", "2g", 0, 0, 0.2116], ["Ca", "2g", 0, 0, 0.4038], ["Zn", "1d", 0.5, 0.5, 0.5], ["Zn", "2h", 0.5, 0.5, 0.1225], ["Zn", "2h", 0.5, 0.5, 0.3063]], "relaxed_in": "r²SCAN", "before_relaxation": {"source": "a calculated one from the Alexandria database", "space_group": "P4/mmm", "cell": {"a": 3.754, "c": 18.875}, "sites": [["Ba", "1a", 0, 0, 0], ["Ca", "2g", 0, 0, 0.2134], ["Ca", "2g", 0, 0, 0.4044], ["Zn", "1d", 0.5, 0.5, 0.5], ["Zn", "2h", 0.5, 0.5, 0.1211], ["Zn", "2h", 0.5, 0.5, 0.3087]]}}, "notes_on_the_results": {"notes": ["The relaxed crystal is itself among the listed phases, one from Alexandria.", "No lower state came from starting with parallel or opposed spins."]}, "run_times": {"relaxation_and_ground_state": ["The learned potential PET-MAD, first guess at the structure, which DFT may not use (10 atoms): 10 s on 4 vCPUs (AMD EPYC).", "r²SCAN single point, 10 runs (10 atoms): from 10 s (128 k-points, light settings) to 24 s (128 k-points, spin-polarised, light settings) on 4 vCPUs, summing to 3.0 min.", "r²SCAN single point, 2 runs (20 atoms, spin-polarised, light settings): 10 s (64 k-points) and 10 s (81 k-points) on 16 vCPUs (AMD EPYC).", "r²SCAN relaxation, 2 runs (10 atoms): 9 s (144 k-points, 4 steps) and 16 s (507 k-points, 5 steps) on 16 vCPUs (AMD EPYC).", "r²SCAN single point with band energies (10 atoms, 256 k-points, bands at 100 k-points): 12 s on 16 vCPUs (AMD EPYC).", "Together these used 28 vCPU-minutes."]}}